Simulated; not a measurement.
{"formula": "Tl2NpF6", "space_group": "Cmcm", "property": "relaxed structure and formation energy", "method": {"name": "r²SCAN", "program": "dft", "known_error": "On compounds of Pa to Cm in our tests, with or without rVV10, it missed over 50 measured formation enthalpies by 0.07 to 0.08 eV per atom and 147 volumes by 2.2% on average."}, "notes": ["A learned potential took the relaxation's first steps, and DFT finished it. No distortion of lower symmetry was looked for, except any that an order of spins or orbitals brings, so the crystal may be unstable against one.", "The values with spin–orbit coupling rest on a further run, with no atom moved and the spins started along c. All the others leave it out. With Pa to Cm we haven't tested the coupling's effect on the formation energy against measurement, and it can differ much between functionals and between programs.", "The hull is built from a list of measured and predicted phases of these elements, in the same method. Most of those were relaxed by a learned potential and then loosely by DFT, which in a few left the potential's cell as it was.", "In our tests the cohesive energies of Th to Cm missed by up to 1 eV per atom.", "Without spin–orbit coupling, which lowers free atoms of Tl, Pb, Bi and Po, the cohesive energy is too high.", "A label such as F1 counts that element's sites, in the structure's order.", "The formation energy is relative to hcp Tl, α-Np and F₂ molecules.", "Our list of phases has no other structure of this formula, so none was compared.", "The relaxed crystal is itself among the listed phases, one from the Materials Project.", "A partly filled 5f shell has several states in r²SCAN, and a calculation can end in one that is up to 0.1 eV per atom above the lowest, with another gap and another ranking of the magnetic orders.", "The moments on neptunium are the spins alone, without the orbital moment, which opposes the spin and is usually as large or larger. The real moments on neptunium, and their order, may be quite different, or they may vanish.", "Neptunium has no stable isotope, so this crystal is radioactive.", "With spin–orbit coupling a gap in r²SCAN is usually too narrow, so it needn't be nearer the real one than the gap without.", "r²SCAN can choose the wrong magnetic order, or give one to a crystal that really has none."], "structure": {"cell": {"a": 6.99, "b": 11.861, "c": 7.558}, "sites": [["Tl", "8f", 0, 0.1591, 0.0019], ["Np", "4c", 0, 0.4563, 0.25], ["F", "8f", 0, 0.3957, 0.5447], ["F", "8g", 0.1892, 0.301, 0.25], ["F", "8g", 0.2061, 0.0167, 0.25]], "relaxed_in": "r²SCAN", "before_relaxation": {"source": "a calculated one from the Materials Project", "space_group": "Cmcm", "cell": {"a": 6.982, "b": 11.94, "c": 7.448}, "sites": [["Tl", "8f", 0, 0.1529, 0.0022], ["Np", "4c", 0, 0.4459, 0.25], ["F", "8f", 0, 0.3972, 0.5424], ["F", "8g", 0.1933, 0.2977, 0.25], ["F", "8g", 0.2081, 0.0188, 0.25]]}}, "values": {"formation_energy_eV_per_atom": -3.109, "energy_above_hull_meV_per_atom": 0, "cohesive_energy_eV_per_atom": 4.64, "band_gap_eV": 1.59, "gap_is_direct": true, "least_direct_gap_eV": 1.59, "density_g_per_cm3": 8.05, "volume_Å3_per_atom": 17.41, "magnetic_order": "antiferromagnetic", "kind_of_order_is_decided_in_this_method": true, "net_moment_μB_per_formula_unit": 0.0, "formation_energy_with_spin_orbit_eV_per_atom": -3.063, "band_gap_with_spin_orbit_eV": 1.35, "dimensions_of_bonding": 3, "is_polar": false, "nearest_neighbours_Å": {"Np–F": 2.18, "Tl–F": 2.83}, "neighbours": {"Tl": "9 F at 2.83 to 3.17 Å [2 more F at 3.57 Å]", "Np": "8 F (2 at 2.18, 2 at 2.27 and 4 at 2.34 Å) [NpF₈ triangular dodecahedron]", "F1": "2 Np at 2.34 Å (114° apart) and 1 Tl at 2.83 Å", "F2": "1 Np at 2.27 Å and 4 Tl (2 at 2.85 and 2 at 2.93 Å)", "F3": "1 Np at 2.18 Å and 4 Tl (2 at 2.91 and 2 at 3.17 Å)"}, "shortest_distances_of_other_pairs_Å": {"Tl–Tl": 3.75, "Np–Np": 3.92, "Tl–Np": 3.99}, "lowest_mixture_of_other_formulas": [{"formula": "TlNpF5", "space_group": "P2_1/c", "share_of_atoms": 0.778, "formation_energy_eV_per_atom": -3.457, "structure_is_by_analogy": true}, {"formula": "TlF", "space_group": "Pbcm", "share_of_atoms": 0.222, "formation_energy_eV_per_atom": -1.882, "structure_is_from": "the Materials Project"}], "energy_above_that_mixture_meV_per_atom": -2}, "notes_on_the_results": {"notes": ["Through its 9 F, Tl shares faces with 3 Tl and 1 Np, edges with 4 Tl and 2 Np, and corners with 4 Tl and 3 Np. Through its 8 F, Np shares faces with 2 Tl, edges with 4 Tl and 2 Np, and corners with 6 Tl.", "The band gap is direct, at Γ. The conduction bands are as low at the zone-boundary point k = (0.5, 0.5, 0), to within 0.01 eV. r²SCAN puts the filled 5f levels of neptunium too high and the empty ones too low, so the real gap may be much wider than r²SCAN's, as it was by 1.5 to 2 eV in our tests of three dioxides. Here k is in the reciprocal axes of the conventional cell."]}, "run_times": {"relaxation_and_ground_state": ["r²SCAN single point, 12 runs: from 17 s (18 atoms, 36 k-points, spin-polarised, light settings) to 64 s (18 atoms, 36 k-points, spin-polarised) on 4 vCPUs, summing to 7.6 min.", "r²SCAN single point, 3 runs (36 atoms, spin-polarised, light settings): from 24 s (12 k-points) to 42 s (16 k-points) on 16 vCPUs (Intel Xeon), summing to 98 s.", "r²SCAN relaxation, 3 runs (18 atoms, spin-polarised): from 37 s to 1.7 min (both of those: 128 k-points, 2 steps) on 16 vCPUs, summing to 3.7 min.", "r²SCAN single point with band energies (18 atoms, 128 k-points, bands at 55 k-points, spin-polarised): 7 s on one H100 GPU.", "r²SCAN single point with band energies, 2 runs (18 atoms, spin-polarised): 56 s (3×3×3 k-mesh, bands at 10 k-points) and 2.1 min (128 k-points, bands at 19 k-points) on 4 vCPUs.", "r²SCAN+SOC single point with band energies, 2 runs (18 atoms, 3×3×3 k-mesh): 64 s (bands at 10 k-points) and 5.9 min (with a search for the band edges over many further k-points) on 16 vCPUs (AMD EPYC).", "Together these used 4.0 vCPU-hours and 7 s of an H100."]}}